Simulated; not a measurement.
{"formula": "K3Al2Sb3", "space_group": "Cmcm", "property": "relaxed structure and formation energy", "method": {"name": "r²SCAN+rVV10", "program": "dft"}, "notes": ["The values with spin–orbit coupling rest on a further run, with no atom moved. All the others leave it out.", "The hull is built from a list of measured and predicted phases of these elements, in the same method. Most of those were relaxed by a learned potential and then loosely by DFT, which in a few left the potential's cell as it was.", "A label such as K1 counts that element's sites, in the structure's order.", "The formation energy is relative to bcc K, fcc Al and rhombohedral Sb.", "Without spin–orbit coupling, a narrow gap in r²SCAN+rVV10 of a compound of Sb, Te, Hg or Tl can be too wide as well as too narrow."], "values": {"formation_energy_eV_per_atom": -0.523, "energy_above_hull_meV_per_atom": 0, "cohesive_energy_eV_per_atom": 2.85, "band_gap_eV": 0.81, "gap_is_direct": true, "least_direct_gap_eV": 0.81, "density_g_per_cm3": 3.29, "volume_Å3_per_atom": 33.9, "magnetic_order": "none", "formation_energy_with_spin_orbit_eV_per_atom": -0.523, "band_gap_with_spin_orbit_eV": 0.81, "least_direct_gap_with_spin_orbit_eV": 0.81, "dimensions_of_bonding": 3, "is_polar": false, "nearest_neighbours_Å": {"Al–Sb": 2.65, "K–Sb": 3.41}, "neighbours": {"K1": "5 Sb (2 at 3.41, 1 at 3.48 and 2 at 3.61 Å), 4 Al at 3.69 Å and 4 K (2 at 3.98 and 2 at 4.46 Å) [1 more Sb at 4.28 Å]", "K2": "6 Sb at 3.54 to 4.05 Å, 2 Al at 3.65 Å and 3 K (2 at 4.31 and 1 at 4.46 Å)", "Al": "4 Sb (2 at 2.65 and 2 at 2.81 Å), 3 Al (2 at 3.35 and 1 at 3.42 Å) and 4 K (2 at 3.65 and 2 at 3.69 Å)", "Sb1": "4 Al at 2.81 Å and 5 K (1 at 3.48, 2 at 3.61 and 2 at 3.88 Å) [1 more K at 4.28 Å]", "Sb2": "2 Al at 2.65 Å (78° apart) and 6 K at 3.41 to 4.05 Å"}, "lowest_mixture_of_other_formulas": [{"formula": "K2Al2Sb3", "space_group": "P2_1/c", "share_of_atoms": 0.525, "formation_energy_eV_per_atom": -0.487, "structure_is_from": "the Materials Project"}, {"formula": "K3AlSb2", "space_group": "Ibam", "share_of_atoms": 0.45, "formation_energy_eV_per_atom": -0.564, "structure_is_from": "OQMD"}, {"formula": "Al", "share_of_atoms": 0.025}], "energy_above_that_mixture_meV_per_atom": -13}, "structure": {"cell": {"a": 20.839, "b": 7.763, "c": 6.705}, "sites": [["K", "4c", 0, 0.1378, 0.25], ["K", "8g", 0.1794, 0.8252, 0.25], ["Al", "8e", 0.4179, 0, 0], ["Sb", "4c", 0, 0.6894, 0.25], ["Sb", "8g", 0.1507, 0.3092, 0.25]], "relaxed_in": "r²SCAN+rVV10", "before_relaxation": {"source": "a guess, made by putting other elements into another crystal's structure, and relaxing or resizing it with learned potentials", "space_group": "P2_1/m", "cell": {"a": 8.015, "b": 6.438, "c": 11.212, "beta": 109.92}, "sites": [["K", "2e", 0.0296, 0.25, 0.152], ["K", "2e", 0.3719, 0.25, 0.9137], ["K", "2e", 0.921, 0.25, 0.5655], ["Al", "4f", 0.4634, 0.0001, 0.3385], ["Sb", "2e", 0.3064, 0.25, 0.4744], ["Sb", "2e", 0.6517, 0.25, 0.2437], ["Sb", "2e", 0.7745, 0.25, 0.8253]]}}, "notes_on_the_results": {"notes": ["DFT reaches this structure both by itself and after a learned potential has taken the relaxation's first steps. No distortion of lower symmetry was looked for, except any that an order of spins or orbitals brings, so the crystal may be unstable against one.", "The crystal's relaxation began in space group P2_1/m with 16 atoms in the primitive cell, and ended within 0.03 Å of the higher symmetry of space group Cmcm.", "Another structure of this formula, one built by analogy with a form of K₃Al₂As₃, in space group P2_1/m, lies 3 meV per atom above the crystal, which counts as a tie, and has nearly the same volume.", "No moments survive from a start with parallel spins.", "The band gap is direct, at the zone-boundary point k = (1, 0, 0). Here k is in the reciprocal axes of the conventional cell."], "on_the_method": {"known_error": "On compounds with a large volume per atom in our tests, it missed measured formation enthalpies by 0.06 eV per atom and volumes by 1.7% on average. Its competing phases and elements may have used any of our builds. Put on one zero, their energies agreed within 0.13 meV per atom in nine of ten, but about one magnetic run in fifty ended in another state."}}, "run_times": {"relaxation_and_ground_state": ["The learned potential PET-MAD, first guess at the structure, which DFT may not use (16 atoms): 13 s on 4 vCPUs (AMD EPYC).", "r²SCAN+rVV10 single point, 3 runs (16 atoms): from 17 s (24 k-points) to 33 s (18 k-points, spin-polarised) on 4 vCPUs (Intel Xeon), summing to 81 s.", "r²SCAN+rVV10 relaxation, 4 runs (16 atoms): from 7 s (12 k-points, 8 steps) to 14 s (18 k-points, 5 steps) on 16 vCPUs, summing to 37 s.", "r²SCAN+rVV10 single point with band energies, 3 runs (16 atoms, 48 k-points): from 16 s (bands at 34 k-points) to 28 s (bands at 108 k-points) on 16 vCPUs (Intel Xeon), summing to 67 s.", "r²SCAN+rVV10+SOC single point with band energies (16 atoms, 24 k-points, bands at 12 k-points): 55 s on 16 vCPUs (Intel Xeon).", "Together these used 49 vCPU-minutes."]}}